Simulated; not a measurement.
{"formula": "CaAg(SeO3)2", "space_group": "C2/c", "property": "orbital make-up of the electronic states", "method": {"name": "r²SCAN, with Löwdin's projections of the states", "program": "our DFT code", "known_error": "In our tests on 61 crystals, our DFT code and VASP agreed within 0.05 eV on a centre and 1 point on a share nine times in ten, but another choice of orbitals often changes a share by 10 to 60% of itself, and typically moves a centre by 0.1 eV, or by 0.3 for an early metal's d and 0.7 for a metal's p."}, "notes": ["Our DFT code projects the states on free atoms' orbitals, made orthogonal by Löwdin's method, and our own script averages over energy, so counts and shares are approximate.", "A shell's centre is the mean energy of the middle 80% of its filled states, over all its element's atoms, and its marks are the means around their 10% and 90% points. Its count includes its share of the bonds, so a formally empty shell has one too.", "What a shell has below the lowest energy that is counted, as in the 2s bands of N, O and F, is left out, so its count can be short.", "Energies are from the valence-band top, and states are counted down to −12 eV. A shell may have gaps between its marks, so its centre is a mean and needn't be a level. Weight in a distant band can pull a mark far out, and the centre too.", "The shares of the highest filled and the lowest empty state are means over any states that are degenerate with them. Those within 0.3 eV can differ, since a flatter band nearby can outweigh that state.", "The rest of the states lies in shells that aren't named, such as most elements' outer s, or in no orbital, as between the atoms. Most metals' empty p shells aren't projected on, so their neighbours' counts and shares take in part of that weight.", "The empty d shell of Ca is projected on for the shares, and not for the counts.", "The d shell of Ca is wide enough to take in part of the neighbours' states, so its weight in the filled states can be too high.", "These states are calculated without spin–orbit coupling, which would split Se 4p.", "The remaining notes are on the crystal's structure and ground state.", "r²SCAN can choose the wrong magnetic order, or give one to a crystal that really has none."], "caution": "The crystal's structure or ground state is in some doubt; see the notes after the results.", "structure": {"cell": {"a": 8.685, "b": 10.568, "c": 7.813, "beta": 123.03}, "sites": [["Ag", "4e", 0, 0.1061, 0.25], ["Ca", "4e", 0, 0.7414, 0.25], ["Se", "8f", 0.1954, 0.434, 0.2415], ["O", "8f", 0.0933, 0.121, 0.5649], ["O", "8f", 0.2036, 0.3611, 0.0553], ["O", "8f", 0.2282, 0.4115, 0.7028]], "relaxed_in": "r²SCAN", "starting_structure": "a calculated one from the Alexandria database"}, "values": {"filled_shells": {"Ag 4d": {"electrons_per_atom": 9.4, "centre_eV": -3.25, "lower_mark_eV": -5.2, "upper_mark_eV": -1.6}, "Se 4p": {"electrons_per_atom": 2.1, "centre_eV": -5.28, "lower_mark_eV": -7.1, "upper_mark_eV": -1.8}, "O 2p": {"electrons_per_atom": 4.9, "centre_eV": -3.17, "lower_mark_eV": -6.4, "upper_mark_eV": -1.2}}, "shares_within_0.3_eV_of_the_valence_band_top_percent": {"O 2p": 58, "Ag 4d": 30, "Se 4p": 4, "Ca 3d": 1, "the rest": 7}, "shares_within_0.3_eV_of_the_conduction_band_bottom_percent": {"O 2p": 48, "Ag 4d": 41, "Se 4p": 3, "Ca 3d": 1, "the rest": 7}, "shares_of_the_highest_filled_state_percent": {"O 2p": 59, "Ag 4d": 30, "Se 4p": 4, "Ca 3d": 1, "the rest": 6}, "shares_of_the_lowest_empty_state_percent": {"O 2p": 46, "Ag 4d": 41, "Se 4p": 3, "Ca 3d": 2, "the rest": 8}}, "ground_state": {"method": "r²SCAN", "program": "our DFT code", "energy_above_hull_meV_per_atom": 66, "magnetic_order": "antiferromagnetic"}, "notes_on_the_results": {"notes": ["The remaining notes are on the crystal's structure and ground state.", "Without a U, the gap in r²SCAN of a compound with moments on an open d shell can be several times too narrow."]}, "run_times": {"this_property": ["Our DFT code, r²SCAN single point with density of states, 2 runs (40 atoms, 60 k-points, 360-point k-mesh for the density of states, spin-polarised): 4.2 to 4.5 min each on 16 vCPUs (AMD EPYC).", "Of these, the runs added for the analysis of the shells (methods run: r²SCAN) used 67 vCPU-minutes.", "Of these, the runs added for the analysis of the band edges (methods run: r²SCAN) used 72 vCPU-minutes.", "A calculation may also rest on runs that weren't added for it."]}}